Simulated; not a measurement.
{"property": "adsorption energy", "adsorbate": "C4F6", "adsorbate_name": "hexafluorobutadiene", "adsorbate_formula": "C4F6", "surface": "a free monolayer of MoS₂", "series": ["Adsorption of C4F6 on layered materials, changing the material"], "definition": "The energy of the slab with one adsorbate, less those of the relaxed clean slab and the free adsorbate, so that a negative one means binding. It has no zero-point, thermal or spin–orbit term.", "method": "Plane-wave PAW DFT, with a dipole correction and Gaussian smearing of 0.01 eV, extrapolated to none. r²SCAN+rVV10 relaxed the slabs at a cutoff of 570 eV with a shifted 2×2 mesh. rev-vdW-DF2, RPBE-D3, HSE06-D3 and ωB97M-V are self-consistent single points on those structures, at 510 eV (570 for ωB97M-V). D3 is the dftd3 library's, with zero damping for RPBE and Becke–Johnson damping for HSE06. The free adsorbate is in a box, at Γ, relaxed from a conformer that the learned potential OrbMol chose. The DFT code's cutoffs are the middle of a smooth edge, and its single points have its search for lower electronic states. The slab's runs have no spin, and that with the adsorbate was tested for a magnetic state.", "slab": "The sheet has the bulk crystal's lattice, and one atom is held so that it can't drift. Its cell has 32 S and 16 Mo, and one adsorbate on one side, which is 0.72 per nm².", "search": "The learned potential PET-MAD with D3 and another learned potential proposed poses from 240 starts and 48 further moves. DFT took a few steps in 10 trials, and went on to relax 4. The search was for the whole molecule, and didn't look for its reactions, whose products may lie much lower. Starts were put in contact, so a barrier may lie between the gas and a structure here.", "known_errors": "Against 9 measured energies of hydrocarbons, N₂ and CO on graphite or graphene, r²SCAN+rVV10 passed our check. It missed them by 0.01 eV on average (3% of their mean), and changes between like cases by 0.02 eV (7%). The other methods' errors in the energies were 6% in rev-vdW-DF2 and 6% in RPBE-D3. None of those adsorbates had F, so this case counts as unchecked. In 76 adsorptions of molecules on silicon and, less often, its oxide and nitride, mostly weak ones, the mean differences from our values corrected to CCSD(T) were 8% (0.05 eV) for r²SCAN+rVV10, 10% for rev-vdW-DF2, 12% for ωB97M-V, 15% for RPBE-D3 and 17% for HSE06-D3. In 70 random cases, two searches that were at least as thorough as this one differed by over 0.05 eV in five (by up to 1.2 eV, or about 50%), and in a sixth only one of them found a minimum with the molecule whole. So a lower structure is missed in a few per cent or more. In 25 cases, 1.3 to 2 times the area moved the energy by 0.02 eV on average (1%), and 0.19 at most. In 27 cases on nine crystalline faces, a slab half as thick again moved it by 0.01 eV on average (1%) and 0.08 at most, but on rutile TiO₂(110) the thickness moved it by up to 0.3 eV (12%).", "adsorption_energy_eV": {"r²SCAN+rVV10": -0.46, "rev-vdW-DF2": -0.37, "RPBE-D3": -0.34, "HSE06-D3": -0.48, "ωB97M-V": -0.47}, "agreement": "The 5 functionals agree on the sign. They span 0.14 eV, or 30% of r²SCAN+rVV10's value.", "in_r²SCAN+rVV10": {"geometry": {"about": "A bond here is a distance within 0.4 Å of the sum of two covalent radii, or 0.3 Å with H.", "binding": "No atom of it is within bonding distance of the surface, and it has no ordinary hydrogen bond.", "pair_that_comes_nearest_to_a_bond_ang": {"adsorbate C to surface S": 3.45}, "height_of_its_lowest_F_over_the_outermost_S_ang": 3.09, "largest_move_in_the_slab_but_for_H_ang": {"S": 0.01}, "shortest_distance_to_its_periodic_images_ang": 6.78}, "parts_of_the_energy_eV": {"straining_the_slab": 0.0, "straining_the_adsorbate": 0.06, "joining_the_two_in_those_shapes": -0.52}, "rVV10's_term_within_the_whole_eV": -0.37, "bader_charges_e": {"net_on_the_adsorbate's_atoms": -0.03}, "dipole_of_the_free_adsorbate_debye": 1.0, "shift_of_the_vacuum_level_on_adsorption_eV": -0.07, "structure": {"about": "In Å, from the slab's nearest atom, with z along the outward normal.", "cell_ang": [[12.693, 0.0, 0.0], [-6.346, 10.992, 0.0], [0.0, 0.0, 24.0]], "adsorbate": ["F -2.17 1.75 3.14", "C -1.04 1.10 3.12", "F -1.21 -0.20 3.10", "C 0.15 1.72 3.13", "F 0.14 3.06 3.14", "C 1.45 1.10 3.13", "F 1.46 -0.25 3.15", "C 2.64 1.72 3.12", "F 3.77 1.06 3.14", "F 2.81 3.01 3.10"], "nearest_atoms_of_the_slab": ["S 0.00 0.00 0.00", "S 1.58 2.75 0.00", "S -1.59 2.75 0.01", "S 3.16 0.00 0.01", "S 4.75 2.75 0.01", "S -3.17 0.00 0.01", "S 0.00 5.50 0.01", "S 3.17 5.50 0.01", "S 1.58 -2.74 0.01", "S -1.59 -2.75 0.01"]}}, "orbital_levels_from_the_vacuum_eV": {"about": "A thin slab's edges differ from a thick crystal's, and may be those of either face. An empty level within 1.2 eV of the vacuum is left out.", "r²SCAN+rVV10": {"clean_slab_over_the_whole_zone": {"highest_filled": -6.16, "lowest_empty": -4.4}, "free_adsorbate": {"highest_filled": -6.39, "lowest_empty": -1.8}, "clean_slab_on_the_mesh": {"highest_filled": -6.19, "lowest_empty": -4.34}, "with_the_adsorbate_on_the_mesh": {"highest_filled": -5.95, "lowest_empty": -4.27, "shares_of_those_on_the_adsorbate": [0.96, 0.0]}}, "HSE06": {"clean_slab_over_the_whole_zone": {"highest_filled": -6.38, "lowest_empty": -4.23}, "free_adsorbate": {"highest_filled": -7.12, "lowest_empty": -1.49}, "clean_slab_on_the_mesh": {"highest_filled": -6.44, "lowest_empty": -4.16}, "with_the_adsorbate_on_the_mesh": {"highest_filled": -6.38, "lowest_empty": -4.11, "shares_of_those_on_the_adsorbate": [0.01, 0.0]}}}, "runs_below": "They are those on the slab with its adsorbate, and any that ran out of memory. The references' had like inputs, and are left out with their warnings. The first steps were stopped after six on purpose, which the DFT code can call a failure.", "run_times": ["relaxations with a learned potential, and not DFT (58 atoms): 25 s on one shared H100.", "search for poses with the learned potential PET-MAD-S 1.6.0 and D3 (58 atoms): 980 s on 16 vCPUs (AMD EPYC).", "r²SCAN+rVV10 first steps from several poses in the DFT code, 3 runs (58 atoms): 218 to 632 s each on 8 vCPUs (AMD EPYC).", "r²SCAN+rVV10 relaxation, 3 runs (58 atoms): 65 to 377 s each on 8 vCPUs (AMD EPYC).", "r²SCAN+rVV10 single point, 2 runs (58 atoms): 831 to 837 s each on 8 vCPUs (AMD EPYC).", "rev-vdW-DF2 and RPBE single points (58 atoms): 85 s on 8 vCPUs (AMD EPYC).", "HSE06 single point (58 atoms): 16 s on one H200.", "ωB97M-V single point (58 atoms): 41 s on one H200."]}